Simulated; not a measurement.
{"formula": "EuB6", "space_group": "Pm-3m", "property": "the elastic constants, and the bulk, shear and Young's moduli", "method": {"name": "small strains, starting from the crystal as relaxed in BLYP", "program": "our DFT code", "run_in": "BLYP", "as_run": ["Our DFT code strained the relaxed crystal, in BLYP."], "in_general": "The cell is strained slightly along each independent direction, its atoms are relaxed, and the elastic constants are read from the stresses, in the ground state's own method and magnetic order. The moduli are Hill's means for a dense polycrystal at 0 K. They say how a perfect crystal gives at first, and nothing of when it yields or breaks. Our DFT code, VASP or ABINIT gives the forces and stresses, and our own scripts fit the constants to them. Outside our DFT code they also relax the atoms, and they correct VASP's stress for its cutoff."}, "notes": ["Our DFT code strained the relaxed crystal, in BLYP."], "structure": {"cell": {"a": 4.186}, "sites": [["Eu", "1a", 0, 0, 0], ["B", "6f", 0.2017, 0.5, 0.5]], "relaxed_in": "BLYP", "starting_structure": "a measured one from the Crystallography Open Database"}, "values": {"bulk_modulus_in_GPa": 145, "shear_modulus_in_GPa": 105, "Young's_modulus_in_GPa": 253}, "notes_on_the_results": {"notes": ["Elastic constants in GPa (atoms relaxed under strains of about 2%): C₁₁ = 413, C₁₂ = 11.3, C₄₄ = 65.6.", "A polycrystal, by Hill's mean: bulk modulus 145 GPa, shear modulus 105 GPa, Young's modulus 253 GPa, Poisson's ratio 0.21."]}, "run_times": {"this_calculation": ["Our DFT code, BLYP relaxation in a fixed cell for the elastic constants, 3 runs (7 atoms, 16×16×16 k-mesh, spin-polarised): from 9 s (3 steps) to 68 s (5 steps) on 16 vCPUs, summing to 2.2 min."]}}